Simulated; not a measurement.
{"property": "capture of carriers at a defect's level", "host": "wurtzite ZnO", "formula": "ZnO", "space_group": "P6_3mc", "defect": "Pt on a site of Zn", "symbol": "Pt_Zn", "level": "(0/-1)", "method": "Every value is calculated by DFT, and not measured, in our plane-wave PAW DFT code. Each is under its method's name: the screened hybrid HSE06; DD-r²SCAN, which is r²SCAN with a share of 1/ε∞ = 0.229 of unscreened exact exchange; the middle-range hybrid HISS; or plain r²SCAN, whose gap is too narrow. The cell has 140 sites, on r²SCAN's lattice, with one mean-value k-point and smooth cutoffs centred on 510 eV (HSE06 and HISS) and 570 eV (DD-r²SCAN and r²SCAN). Each charge's start came from a search of many sites, shapes and spins in r²SCAN and HSE06. HSE06 relaxed those starts. To find two states that a downhill path joins, one charge's structure is then given the other charge and relaxed. Each method relaxed both states at those spins, and followed each along the line through the minima, with closed shells kept unpolarised. Lower electronic states were searched for at both minima's structures, and not at the other points. The points take a looser SCF tolerance than the default, which moved a test's energy by under 0.2 meV. Where the carrier leaves its orbital on the defect, the difference of the two curves is extended as a straight line. Levels have Kumagai and Oba's correction (Phys. Rev. B 89, 195205), and count from that method's own band edges. The ions beyond the cell are added, as a second vibration that a point charge displaces, to the relaxation energies, Huang–Rhys factors, light, barriers and cross-sections. Cross-sections follow Alkauskas, Yan and Van de Walle (Phys. Rev. B 90, 075202), on each method's anharmonic curves. All take HSE06's electron–phonon coupling with the bands within 26 meV of the edge, uncorrected for the cell's charge, and a point charge's Sommerfeld factor at HSE06's harmonic mean mass. That analysis is by our own code. There is no spin–orbit coupling, dispersion term, vibrational entropy or narrowing of the gap by vibrations.", "lab_check": {"result": "This kind missed most of the marks that were set before it was compared with measurements. Only its levels passed. The figures are HSE06's, mostly for Si, Ge and GaN, and no gate oxide or silicon nitride was checked.", "levels": "Passed in HSE06 and DD-r²SCAN, and missed in the other two. 55 of 57 were found, and missed by 0.13 eV on average (10% of the gap), and by up to 0.67. DD-r²SCAN's missed by 0.13, HISS's by 0.18 and r²SCAN's by 0.28. Differences within a host missed by 0.14 eV, which is 90% of their mean size, though those over 0.2 eV had the right sign in 93% of pairs. The only three in oxides (Ga₂O₃ and ZnO) were all about 0.4 eV too shallow (34 to 71% of their depth). HSE06's gaps of GaN and AlN are 8% too narrow, and the other hybrids' 5 to 16% too wide. Oxides' gaps may be further off.", "relaxation_energies": "Missed. 20 were too large by 0.17 eV on average (53% of the measured mean), as an offset and not a factor, and the other hybrids' were larger still. In GaN about 0.07 eV of that comes from how the measured ones are defined. Changes within a host were good to 28%, and those over 0.1 eV had the right sign in 96% of pairs. Ten phonon energies were 37% too low, largely as they leave out the ions beyond the cell.", "light": "Missed. All 16 energies were too low, by 0.45 eV on average (17%; DD-r²SCAN's missed by 12% and HISS's by 11%) and by up to 1.3 in ZnO, though changes over 0.2 eV within a host all had the right sign. Ten widths in GaN were within 11% on average, but their order was unreliable.", "cross_sections": "Missed badly. 30 of 44 got a value. The 16 that release under three times their relaxation energy were off by a median factor of 10, and by up to 10⁵. The other 14 were off by a median factor of about 6,000, and by up to 10¹⁰ or more, nearly all too low, as were all 7 at attractive centres.", "barriers": "Missed. The cross-sections' own had a value for only 11, which missed by 0.02 eV on average, or as much as their size. Of the 16 classical barriers on the curves, 8 were under 0.1 eV, and the rest were 0.12 to 2.3 eV. So a high barrier or a small cross-section here doesn't show that the real capture is slow."}, "known_error": "A random sample, of 69 levels of 25 defects, was repeated in HSE06 in a cell about twice as large, at one k-point. In gaps over 2 eV the levels moved by 0.3% of the gap on average, the relaxation energies by 1.5% of their mean and the barriers by 5% of theirs. In narrower gaps those were 1.3%, 7% and 27%, the last mostly in a few cases. Cross-sections typically moved under twofold, but at worst by over 10⁵ (in Ge). By the later, fuller set of those repeats, about one in nine distances between the minima, and one in seven Huang–Rhys factors, moved by 10% or more. Searching 26 crossings in all coordinates changed their barriers by about 20% of their mean, and lowered 5 by over 0.1 eV. In a small cell, VASP's HSE06 repeated 172 sums of the two relaxation energies to 0.3% of their mean in the wider gaps, and to 0.5% in the narrower. In one more it ended in another electronic state, and was 55% higher. A barrier that rests on an extended curve is rough. Searching 47 defects again, with three times the random moves, found a state that was over 0.1 eV lower at 5 of their 154 stable charges (3%), all in oxides.", "definitions": "Q is the mass-weighted distance along the straight line from the higher charge's minimum (x = 0) to the lower's (x = 1). A charge's relaxation energy is its energy at the other's structure above its own minimum. Its phonon energy is from the cell's curvature along Q about that minimum, and its Huang–Rhys factor counts the phonons in its relaxation. A barrier on the curves is the least classical energy at which the two states meet, with the carrier at its band's edge. Tunnelling or a crossing off the line can make a real activation energy far lower, and a repulsive centre's field adds to it. Marcus's is (released − λ)²/4λ, for the mean relaxation energy λ, where the two are within twofold. A capture is inverted if it releases more than the final charge's relaxation energy. Light's energies are vertical ones, between the level and that band's edge. They're given where they lie in the gap and both charges keep the carrier on the defect, and don't show that it glows. A width is at half height, for a Gaussian. It takes one vibration along the line for all those in the cell, and so is narrower than they would give wherever soft and stiff ones both take part. A cross-section is for direct capture by many phonons alone, into one final structure, and is the coefficient over √(3kT/m), with the density-of-states mass. It leaves out capture through excited or hydrogen-like states, other vibrations, Auger capture and light, so a real one can be far larger. The carrier is taken to be in its band, though many oxides trap holes by themselves. A host's atom between the sites, with an empty site beside it, has sometimes just swung aside by about 1 Å, with its bonds whole. A small v is a vacancy.", "notes_with_values_in_HSE06_unless_they_name_another_method": ["Some of these results are doubtful; see the notes after them."], "band_gap_eV": {"HSE06": 2.54, "DD-r²SCAN": 3.35, "HISS": 3.46, "r²SCAN": 1.26}, "level_above_valence_band_eV": {"HSE06": 2.25, "DD-r²SCAN": 2.57, "HISS": 2.79, "r²SCAN": 1.27}, "distance_between_the_minima_u½Å": {"HSE06": 3.37, "DD-r²SCAN": 3.29, "HISS": 3.19, "r²SCAN": 3.18}, "longest_move_of_an_atom_Å": {"HSE06": 0.23, "DD-r²SCAN": 0.24, "HISS": 0.24, "r²SCAN": 0.21}, "part_of_each_relaxation_energy_from_ions_beyond_the_cell_eV": 0.21, "states": [{"charge": 0, "net_spin_μB": 0, "structure_in_HSE06": "One Pt lies 0.62 Å from a 4-fold site of Zn, with 3 O at 2.00 to 2.05 Å.", "relaxation_energy_eV": {"HSE06": 0.81, "DD-r²SCAN": 0.89, "HISS": 0.96, "r²SCAN": 0.63}, "phonon_energy_meV": {"HSE06": 23, "DD-r²SCAN": 25, "HISS": 27, "r²SCAN": 21}, "Huang_Rhys_factor": {"HSE06": 30.0, "DD-r²SCAN": 30.0, "HISS": 31.0, "r²SCAN": 23.0}}, {"charge": -1, "net_spin_μB": 1, "structure_in_HSE06": "One Pt lies 0.74 Å from a 4-fold site of Zn, with 3 O at 2.04 to 2.29 Å and 2 Zn at 2.67 to 2.68 Å.", "relaxation_is_a_rough_one_from_an_extended_curve_in": "HSE06 and r²SCAN", "relaxation_energy_eV": {"HSE06": 0.92, "DD-r²SCAN": 1.04, "HISS": 1.09, "r²SCAN": 0.72}, "phonon_energy_meV": {"HSE06": 23, "DD-r²SCAN": 25, "HISS": 26, "r²SCAN": 21}, "Huang_Rhys_factor": {"HSE06": 34.0, "DD-r²SCAN": 36.0, "HISS": 37.0, "r²SCAN": 28.0}}], "electron_capture": {"reaction": "Pt_Zn(0) + e⁻ → Pt_Zn(-1)", "centre": "neutral", "energy_released_eV": {"HSE06": 0.29, "DD-r²SCAN": 0.78, "HISS": 0.67, "r²SCAN": -0.01}, "barrier_on_the_curves_eV": {"DD-r²SCAN": 0.02, "HISS": 0.04}, "Marcus's_barrier_eV": {"HSE06": 0.1, "DD-r²SCAN": 0.01, "HISS": 0.03, "r²SCAN": 0.17}, "absorbed_light_that_frees_the_carrier_eV": {"HSE06": 1.1, "DD-r²SCAN": 1.67, "HISS": 1.64, "r²SCAN": 0.62}, "direct_multiphonon_cross_section_at_300_K_cm²": {"HSE06": 1.5e-15, "DD-r²SCAN": 6.1e-14, "HISS": 2.1e-14, "r²SCAN": 5.2e-17}, "its_range_among_the_hybrids_in_decades": 1.6, "in_HSE06": {"coupling_eV_per_u½Å": 0.1, "coupling_taken_at": "Pt_Zn(-1)", "Sommerfeld_factor_at_300_K": 1.0, "coefficient_at_300_K_cm³_per_s": 3.5e-08, "cross_section_cm²": {"150 K": 2.2e-16, "450 K": 3.1e-15}, "its_activation_energy_near_300_K_eV": 0.06}}, "hole_capture": {"reaction": "Pt_Zn(-1) + h⁺ → Pt_Zn(0)", "centre": "attractive", "energy_released_eV": {"HSE06": 2.25, "DD-r²SCAN": 2.57, "HISS": 2.79, "r²SCAN": 1.27}, "Marcus's_barrier_eV": {"HSE06": 0.55, "DD-r²SCAN": 0.67, "HISS": 0.75, "r²SCAN": 0.13}, "emitted_light_eV": {"HSE06": 1.44, "DD-r²SCAN": 1.68, "HISS": 1.83, "r²SCAN": 0.64}, "its_width_at_0_K_eV": {"HSE06": 0.37, "DD-r²SCAN": 0.39, "HISS": 0.41, "r²SCAN": 0.34}, "doubts_on_the_cross_section": "The coupling along the line is very weak, as it is where symmetry forbids it, so other vibrations, or a band just past the edge, may carry the capture. An attractive centre often captures much faster through its hydrogen-like states.", "direct_multiphonon_cross_section_at_300_K_cm²": {"HSE06": "under 1e-24", "DD-r²SCAN": "under 1e-24", "HISS": "under 1e-24", "r²SCAN": 5.5e-20}, "in_HSE06": {"coupling_eV_per_u½Å": 0.0005, "coupling_taken_at": "Pt_Zn(-1)", "Sommerfeld_factor_at_300_K": 15.0}}, "agreement_between_methods": {"the_level_lies": {"in the gap's upper half": "HSE06, DD-r²SCAN and HISS", "outside the gap": "r²SCAN"}, "the_lower_barrier_on_the_curves_is": {"the electron's": "HSE06, DD-r²SCAN, HISS and r²SCAN"}, "the_electron's_capture_is": {"not inverted": "HSE06, DD-r²SCAN, HISS and r²SCAN"}, "the_hole's_capture_is": {"inverted": "HSE06, DD-r²SCAN, HISS and r²SCAN"}, "range_of_λ_among_the_hybrids_as_percent_of_its_mean": 17}, "atoms_in_HSE06": {"orbital_that_takes_the_carrier": "By Löwdin's projections at x = 0.5 and one k-point, which can make like atoms differ, it has 51% on Pt1 (mostly d) and 14% on O3 (mostly p), and 3% on the half of the atoms that is furthest from the defect.", "bonds_and_near_distances_that_change_most_Å_from_0_to_-1": ["O3–Pt1 2.055 → 2.291", "Zn1–Pt1 2.800 → 2.667", "Zn2–Pt1 2.802 → 2.678", "O3–Zn4 2.060 → 1.952", "O4–Zn5 2.068 → 1.964", "Zn3–O3 2.014 → 1.950"], "columns": "atom | place at x = 0, in Å from the defect's middle | move to x = 1, in Å | moments at x = 0 and 1, in μB | Bader charges likewise", "nearest_atoms": ["Pt1 | 0.00 0.00 0.00 | 0.11 0.06 0.01 | 0.00 0.60 | 0.80 0.39", "O1 | -0.66 1.86 -0.32 | 0.03 0.06 -0.03 | 0.00 0.03 | -1.19 -1.21", "O3 | -0.37 -0.21 2.01 | -0.08 -0.05 0.20 | 0.00 0.13 | -1.14 -1.22", "Zn3 | -0.48 1.63 2.82 | 0.00 -0.04 0.00 | 0.00 0.00 | 1.31 1.31", "Zn4 | -2.04 -1.18 2.70 | -0.02 -0.01 0.06 | 0.00 0.01 | 1.32 1.31", "Zn5 | -0.48 -0.28 -4.84 | -0.02 -0.01 -0.12 | 0.00 0.01 | 1.30 1.30"]}, "curves_in_HSE06": {"columns": "x | Q in u½Å | the cell's energy in eV above its own minimum, of Pt_Zn(0) | of Pt_Zn(-1). Brackets mark a point that the curve leaves out, as one charge's electrons are changing their state there or before it, and a dash one that wasn't obtained.", "points": ["-1.64 | -5.52 | 2.627 | –", "-1.26 | -4.24 | 1.431 | –", "-0.87 | -2.94 | 0.633 | –", "-0.46 | -1.56 | 0.164 | (1.185)", "0.00 | 0.00 | 0.000 | (0.703)", "0.25 | 0.84 | 0.042 | 0.409", "0.50 | 1.69 | 0.161 | 0.183", "0.75 | 2.53 | 0.350 | 0.046", "1.00 | 3.37 | 0.605 | 0.000", "1.44 | 4.85 | 1.204 | 0.137", "1.92 | 6.47 | 2.080 | 0.596", "2.41 | 8.14 | 3.225 | 1.399", "2.93 | 9.89 | 4.687 | 2.604"]}, "host_crystal": {"primitive_cell_Å": ["3.2354 0.0000 0.0000", "-1.6177 2.8020 0.0000", "0.0000 0.0000 5.2115"], "supercell_matrix": [[2, 4, -1], [1, -3, -1], [-4, -3, -1]], "nearest_image_Å": 12.4, "means_over_directions_in_r²SCAN": {"optical_permittivity": 4.36, "static_permittivity": 9.08, "mean_longitudinal_optical_phonon_meV": 70}, "masses_of_one_band_and_valley_in_HSE06": {"electron": {"density_of_states": 0.25, "harmonic_mean": 0.25}, "hole": {"density_of_states": 1.7, "harmonic_mean": 0.7}}}, "notes_on_the_results": {"notes_with_values_in_HSE06_unless_they_name_another_method": ["This Pt_Zn(0) lies 0.14 eV above the lowest that was found at that charge, and so is metastable. The level between the two charges' lowest states is at 2.39 eV from the valence band's edge.", "At the other charge's structure Pt_Zn(0) has a lower electronic state than the one whose values are given: by 0.07 eV in DD-r²SCAN (net spin 0 μB).", "In r²SCAN the level lies outside the gap, so one of the two charges would give up its carrier to a band."]}, "run_times": ["HSE06 relaxation and search for lower electronic states in our DFT code, 4 runs (140 atoms): 23 to 29 s each on one H100.", "HSE06 in our DFT code: both charges' relaxations, the points of both curves, and the searches for lower electronic states (140 atoms): 208 s on one H100.", "HSE06 relaxation of the perfect supercell, and band edges in the primitive cell, in our DFT code (140 atoms): 13 s on one H200.", "HSE06 electron–phonon couplings with the band edges in our DFT code (140 atoms): 114 s on one H100.", "DD-r²SCAN in our DFT code: both charges' relaxations, the points of both curves, and the searches for lower electronic states (140 atoms): 304 s on one H100.", "DD-r²SCAN relaxation of the perfect supercell, and band edges in the primitive cell, in our DFT code (140 atoms): 16 s on one H100.", "HISS in our DFT code: both charges' relaxations, the points of both curves, and the searches for lower electronic states (140 atoms): 378 s on one H100.", "HISS relaxation of the perfect supercell, and band edges in the primitive cell, in our DFT code (140 atoms): 26 s on one H200.", "r²SCAN in our DFT code: both charges' relaxations, the points of both curves, and the searches for lower electronic states (140 atoms): 1,143 s on 32 vCPUs (AMD EPYC 9755).", "r²SCAN relaxation of the perfect supercell, and band edges in the primitive cell, in our DFT code (140 atoms): 19 s on 32 vCPUs (AMD EPYC 9755)."]}